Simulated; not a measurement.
{"subject": "a clean grain boundary", "material": "Ir (fcc)", "boundary": "Σ15 (5-12)[11-2] symmetric tilt boundary", "method": "Plane-wave PAW DFT in our DFT code, at 0 K, without vibrations or spin–orbit coupling. The cell is a periodic bicrystal of 68 atoms, with two equivalent boundaries about 12 Å apart. r²SCAN relaxed its atoms (to 0.01 eV/Å, from a shaken start in place of the program's test for saddles) and its third vector, with the other two held at r²SCAN's bulk lattice. The boundary's energy is the bicrystal's excess over the perfect crystal, on the same k-points in the plane. The work of separation is the energy to part one boundary into two faces in the same repeat, so it has no plastic work and no larger reconstruction. The faces are as the cut leaves them, and may keep part of the boundary. r²SCAN relaxed the faces on a coarser mesh, and their energy is on the bicrystal's. The values in PBEsol and RPBE are single points on r²SCAN's structures, scaled evenly to each method's own bulk volume. The bicrystal's mesh has 90 k-points, a Gaussian smearing of 0.15 eV is extrapolated to none, and the smooth cutoff's middle is 570 eV in r²SCAN, 450 eV in PBEsol and 450 eV in RPBE. The search for lower electronic states was on for these energies.", "search": "Potentials only proposed the structures. 580 trials, many with annealing, varied the grains' slide and the boundary's number of atoms, in repeats of up to 2 coincidence cells. Most ran on the learned potential NEP89, and the learned potential PET-MAD ranked the best. The first two searches, which were independent, ended on the same energy. r²SCAN relaxed 5 candidates, and this is the lowest that ended soundly, or the simplest within 0.003 J/m² plus 0.7% of it. The cut is the weakest that the potential found among 53 flat and wavy ones, with the two weakest compared in r²SCAN.", "lab_check": "This sort missed its lab check, of clean boundaries in metals. The median of three of our higher-energy boundaries stood for a polycrystal. The energies were measured hot, and ours are at 0 K. Works of separation are unchecked.", "our_tests": "These are of samples from all our crystals. Of 62 boundaries searched again, about three times as long and from other seeds, 4 fell by 3 to 5% in energy and no other by over 1%. In 30, grains 1.7 times as thick changed the energy by 1.3% on average (at most 6.5%), and the excess volume by 0.03 Å (10% of its mean). Relaxing 13 again, with no symmetry and the program's own tolerances and test for saddles, left 12 within 0.5%, while one grain of the other transformed. On six, VASP's r²SCAN was within 3% of our DFT code's in the work of separation, and in the energy within 4%, or 0.003 J/m² for a twin of 0.02.", "geometry": {"relation": "The upper grain is the lower one turned by 180° about the boundary's normal.", "disorientation_deg": 48.2, "lower_grain's_directions": {"x": "[11-2]", "y": "[021]"}, "r²SCAN_lattice_constants_A": [3.845, 3.845, 3.845], "in_series": ["symmetric tilt about [11-2], at 78.5° (the tilt angle, which is 0° on (1-10))"]}, "boundary_energy_J_m2": {"r²SCAN": 1.858, "PBEsol": 2.025, "RPBE": 1.696}, "work_of_separation_J_m2": {"r²SCAN": 4.63, "PBEsol": 4.9, "RPBE": 3.75}, "agreement": "The methods agree on the sign of the boundary's energy, and span 18% of r²SCAN's value. The methods agree on the sign of the work of separation, and span 25% of r²SCAN's value.", "r²SCAN_form": {"about": "A bond joins atoms within 3.28 Å. An atom is disturbed if its nearest shells, of twelve or more atoms, lie, as a root mean square, over a tenth of the shortest bond from their places in either grain. A hole's radius is the distance from its middle to the nearest nucleus. Counts are for one boundary.", "excess_volume_A3_per_A2": 0.4, "repeat_in_coincidence_cells": 1, "repeat's_area_A2": 40.5, "the_boundary's_plane_is": "no mirror or glide plane", "disturbed_atoms_per_nm2": 32.1, "net_bonds_missing_per_nm2": 22.2, "bonds_cut_in_separation_per_nm2": 37.0, "shortest_distances_A": {"bicrystal": {"Ir–Ir": 2.45}, "bulk": {"Ir–Ir": 2.72}}, "roomiest_hole's_radius_A": {"bicrystal": 2.24, "bulk": 1.92}}, "r²SCAN_sites": {"about": "The 12 most disturbed of the boundary's unlike sites, and then the bulk's.", "columns": ["element", "height_over_the_boundary_A", "in_each_repeat", "bonds", "shortest_bond_A", "mean_bond_A", "voronoi_volume_A3", "bader_charge_e"], "rows": [["Ir", -0.3, 1, 9, 2.45, 2.6, 14.4, -0.06], ["Ir", -0.23, 1, 12, 2.72, 2.88, 17.1, -0.03], ["Ir", -0.34, 1, 12, 2.67, 2.76, 15.1, -0.03], ["Ir", 1.47, 1, 9, 2.45, 2.68, 16.2, 0.02], ["Ir", -1.15, 1, 9, 2.62, 2.69, 17.1, 0.02], ["Ir", 0.92, 1, 10, 2.51, 2.66, 14.9, -0.02], ["Ir", -1.69, 1, 11, 2.63, 2.76, 15.7, -0.01], ["Ir", -1.58, 1, 11, 2.51, 2.68, 14.2, -0.02], ["Ir", 1.0, 1, 11, 2.65, 2.74, 15.4, 0.02], ["Ir", -2.11, 1, 11, 2.56, 2.71, 15.0, -0.01], ["Ir", 1.89, 1, 11, 2.55, 2.69, 14.7, -0.03], ["Ir", 2.86, 1, 11, 2.59, 2.71, 15.0, 0.0], ["Ir", "bulk", null, 12, 2.72, 2.72, 14.2, 0.0]]}, "r²SCAN_other_forms": [{"repeat_in_coincidence_cells": 1, "boundary_energy_J_m2": 1.898, "excess_volume_A3_per_A2": 0.38}, {"repeat_in_coincidence_cells": 1, "boundary_energy_J_m2": 1.902, "excess_volume_A3_per_A2": 0.35}], "r²SCAN_structure": {"about": "The relaxed bicrystal, in Cartesian Å. One boundary lies at z = 12.33, and the other at about 0.", "cell": [[4.709, 0.0, 0.0], [0.0, 8.598, 0.0], [0.0, 0.0, 24.661]], "atoms": ["Ir 4.35 1.31 0.92", "Ir 3.54 3.96 1.00", "Ir 2.72 6.44 1.47", "Ir 1.95 0.50 1.89", "Ir 1.19 3.13 2.04", "Ir 0.36 5.65 2.38", "Ir 4.32 8.19 2.86", "Ir 3.51 2.24 3.22", "Ir 2.73 4.76 3.54", "Ir 1.95 7.32 3.88", "Ir 1.15 1.36 4.28", "Ir 0.37 3.92 4.56", "Ir 4.31 6.48 4.91", "Ir 3.51 0.48 5.31", "Ir 2.72 3.07 5.67", "Ir 1.96 5.63 5.98", "Ir 1.16 8.20 6.34", "Ir 0.37 2.22 6.71", "Ir 4.31 4.77 7.06", "Ir 3.54 7.33 7.38", "Ir 2.73 1.36 7.73", "Ir 1.94 3.94 8.11", "Ir 1.18 6.46 8.44", "Ir 0.37 0.50 8.77", "Ir 4.30 3.08 9.19", "Ir 3.52 5.58 9.57", "Ir 2.74 8.21 9.78", "Ir 1.95 2.26 10.22", "Ir 1.16 4.73 10.64", "Ir 0.34 7.36 10.75", "Ir 4.26 1.37 11.18", "Ir 2.72 6.52 11.99", "Ir 1.87 0.46 12.03", "Ir 3.46 3.81 12.10", "Ir 0.36 7.28 13.25", "Ir 1.17 4.63 13.33", "Ir 1.99 2.15 13.80", "Ir 2.76 8.10 14.22", "Ir 3.52 5.47 14.37", "Ir 4.35 2.95 14.71", "Ir 0.39 0.41 15.19", "Ir 1.20 6.36 15.55", "Ir 1.98 3.83 15.87", "Ir 2.76 1.27 16.21", "Ir 3.56 7.23 16.61", "Ir 4.34 4.68 16.89", "Ir 0.40 2.12 17.24", "Ir 1.20 8.12 17.64", "Ir 1.99 5.53 18.00", "Ir 2.75 2.97 18.31", "Ir 3.55 0.40 18.67", "Ir 4.34 6.37 19.04", "Ir 0.40 3.83 19.39", "Ir 1.17 1.27 19.71", "Ir 1.98 7.24 20.06", "Ir 2.77 4.66 20.44", "Ir 3.52 2.14 20.77", "Ir 4.34 8.10 21.10", "Ir 0.40 5.51 21.52", "Ir 1.19 3.02 21.90", "Ir 1.97 0.39 22.11", "Ir 2.76 6.34 22.56", "Ir 3.55 3.87 22.97", "Ir 4.37 1.24 23.08", "Ir 0.45 7.23 23.51", "Ir 1.99 2.07 24.33", "Ir 2.84 8.14 24.36", "Ir 1.25 4.79 24.43"]}, "run_times": ["search for the boundary's low forms, on the learned potential NEP89 (in LAMMPS) and the learned potential PET-MAD, 2 runs: 310 to 362 s each on 16 vCPUs (AMD EPYC).", "r²SCAN relaxation of the bulk, in our DFT code (1 atoms): 14 s on 16 vCPUs (AMD EPYC).", "r²SCAN relaxation of one form of the boundary, with single points of it and of the perfect crystal, in our DFT code, 4 runs (68 atoms): 338 to 772 s each on 16 vCPUs (AMD EPYC).", "r²SCAN relaxation of one form of the boundary, with single points of it and of the perfect crystal, in our DFT code (138 atoms): 831 s on 32 vCPUs (AMD EPYC).", "r²SCAN single points of the bicrystal and the perfect crystal, in our DFT code, 3 runs (68 atoms): 898 to 1,987 s each on 16 vCPUs (AMD EPYC).", "search for the weakest cut, on the learned potential PET-MAD (68 atoms): 96 s on 16 vCPUs (AMD EPYC).", "r²SCAN relaxation and single point of the cleaved cell, in our DFT code, 2 runs (68 atoms): 2,599 to 2,783 s each on 16 vCPUs (AMD EPYC).", "PBEsol relaxation of the bulk, in our DFT code (1 atoms): 16 s on 16 vCPUs (AMD EPYC).", "PBEsol single points of the bicrystal and the perfect crystal, in our DFT code (68 atoms): 407 s on 16 vCPUs (AMD EPYC).", "PBEsol single point of the cleaved cell, in our DFT code (68 atoms): 617 s on 16 vCPUs (AMD EPYC).", "RPBE relaxation of the bulk, in our DFT code (1 atoms): 12 s on 16 vCPUs (AMD EPYC).", "RPBE single points of the bicrystal and the perfect crystal, in our DFT code (68 atoms): 407 s on 16 vCPUs (AMD EPYC).", "RPBE single point of the cleaved cell, in our DFT code (68 atoms): 569 s on 16 vCPUs (AMD EPYC)."]}